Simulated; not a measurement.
{"formula": "La3NiIr2Zn3", "space_group": "P-62m", "property": "Mössbauer parameters", "of": {"nucleus": "193Ir"}, "method": {"name": "r²SCAN", "program": "dft", "known_error": "These runs use's own PAW data, which differ from the ground state's."}, "notes": ["Spin–orbit coupling is left out, which can move the gradients at and beside Ir. In our tests it moved some heavy elements' by next to nothing, and Bi's in Bi₂Se₃ by over half."], "structure": {"cell": {"a": 7.319, "c": 3.975}, "sites": [["La", "3f", 0.4181, 0, 0], ["Ni", "1a", 0, 0, 0], ["Ir", "2d", "1/3", "2/3", 0.5], ["Zn", "3g", 0.7785, 0, 0.5]], "relaxed_in": "r²SCAN", "starting_structure": "a calculated one from the Open Quantum Materials Database"}, "values": {"sites": {"Ir": {"isomer_shift_mm_per_s": 2.44, "quadrupole_splitting_mm_per_s": 2.8, "Vzz_1e21_V_per_m2": 18.2, "asymmetry": 0, "Vzz_axis": "along c"}}}, "ground_state": {"method": "r²SCAN", "program": "dft", "energy_above_hull_meV_per_atom": 15, "magnetic_order": "none"}, "notes_on_the_results": {"notes": ["The parameters are for atoms at rest. Velocities are for the γ ray of 73 keV. The splitting has the sign of eQVzz, for the ground level's tabulated quadrupole moment Q of +751 mb (Stone, IAEA, INDC(NDS)-0833, 2021).", "By Löwdin's projections in the DFT code, Ir's d orbitals hold 8.23 electrons, and dxy + dx²−y² − (dxz + dyz)/2 − dz² is +0.01, with z along the axis of Vzz. These counts move charge from anions to cations, so they compare only between sites with like neighbours, and to about 0.03 electron. A positive imbalance makes Vzz more positive, but uneven p orbitals, which aren't counted, often outweigh it.", "The isomer shift is against Ir metal, from the density at the nucleus by a straight line that is fitted to the measured shifts of 7 sites. So few sites make the known error itself unsure, and five of them are complex ions, which we calculated in salts of our own choice."]}, "run_times": {"this_property": ["r²SCAN single point with electric field gradients (9 atoms, 2,541 k-points): 4.4 min on 4 vCPUs (Intel Xeon).", "r²SCAN single point with electric field gradients on a coarser k-mesh as a check (9 atoms, 1,296 k-points): 47 s on 4 vCPUs (Intel Xeon).", "r²SCAN single point (9 atoms, 637 k-points): 38 s on 4 vCPUs (AMD EPYC).", "Together these used 23 vCPU-minutes."]}}